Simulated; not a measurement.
{"formula": "VSe2", "space_group": "P-3m1", "property": "the elastic constants, and the bulk, shear and Young's moduli", "method": {"name": "small strains, starting from the crystal as relaxed in r²SCAN", "program": "VASP 6.6.1", "run_in": "r²SCAN", "as_run": ["VASP strained the relaxed crystal, in r²SCAN."], "in_general": "The cell is strained slightly along each independent direction, its atoms are relaxed, and the elastic constants are read from the stresses, in the ground state's own method and magnetic order. The moduli are Hill's means for a dense polycrystal at 0 K. They say how a perfect crystal gives at first, and nothing of when it yields or breaks. Our DFT code, VASP or ABINIT gives the forces and stresses, and our own scripts fit the constants to them. Outside our DFT code they also relax the atoms, and they correct VASP's stress for its cutoff.", "caveats": ["The ground state's runs didn't search the filling of the open d or f shell, so a state of lower energy, perhaps with a gap, may have been missed."]}, "notes": ["VASP strained the relaxed crystal, in r²SCAN."], "caution": "Some of these results are doubtful; see the notes after them.", "structure": {"cell": {"a": 3.421, "c": 6.388}, "sites": [["V", "1a", 0, 0, 0], ["Se", "2d", "1/3", "2/3", 0.2395]], "relaxed_in": "r²SCAN", "starting_structure": "a calculated one from the Materials Project"}, "values": {"bulk_modulus_in_GPa": null, "shear_modulus_in_GPa": null, "Young's_modulus_in_GPa": null}, "notes_on_the_results": {"notes": ["Stiffness: no reliable result. A strained cell lies 0.9 meV per atom lower than it would if its stress were linear in the strain, so the stresses give no reliable elastic constants. That can happen where a strain lets an open shell's orbitals or spins settle into another state, or where the crystal is near an instability.", "A linear fit to the stresses all the same gives, in GPa, C₁₁ = 64.3, C₁₂ = 71.8, C₁₃ = 9.5, C₃₃ = 20.8, C₄₄ = 7.4, C₁₄ = 4.0 (atoms relaxed under strains of about 2%, x along a and y in the plane of a and b). By those the crystal would be mechanically unstable. These numbers may be far off, and don't count as results."]}, "run_times": {"this_calculation": ["The learned potential PET-OMat, finite-difference Hessian to precondition DFT's relaxation, 5 runs (3 atoms): 8 to 10 s each on 4 vCPUs (Intel Xeon), summing to 47 s.", "VASP, r²SCAN relaxation in a fixed cell for the elastic constants, 4 runs (3 atoms, 5,808 k-points, spin-polarised): from 30 min (2 steps) to 90 min (4 steps) on 32 vCPUs, summing to 3.1 h.", "VASP, r²SCAN relaxation in a fixed cell for the elastic constants (3 atoms, 5,808 k-points, spin-polarised, 2 steps): 11 min on 16 vCPUs (AMD EPYC).", "Together these used 102 vCPU-hours."]}}